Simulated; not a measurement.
{"series": "GaS in rhombohedral (ABC) stacking", "what_changes": "the number of layers", "about": "These values are gathered from the members' own records, and the series may have further members that aren't given here. A pair of members is compared in the methods that have both. The methods disagree on it if two put it in opposite orders, each by more than any stated margin, and it's otherwise too close to tell if one is within that margin. Signs are counted likewise. A percentage is null where the mean size is within the margin. Agreement between methods doesn't show that they're right.", "quantities": [{"quantity": "the potential's step, in mV", "methods_and_checks": ["Plane-wave PAW DFT in VASP, for free-standing layers with static nuclei, each in its method's own structure. Any values in HSE06 or the RPA are instead single points on the r²SCAN+rVV10 structures. Each layer's type of structure is assumed, and it may never have been made in that form. A stacking's letters are its planes' sites from the bottom, with capitals for the anions and a space between layers. A step is the electrostatic potential in the vacuum above less that below. r²SCAN+rVV10's steps are 10% off measured ones in bilayers and 20% in thicker stacks, for BN and dichalcogenides. It puts MoS₂'s above those of WS₂, MoSe₂ and WSe₂, where the one study of all four puts it lowest. Binding energies and gaps weren't checked against measurements. "], "members": [{"member": "3 layers, as AbbA BccB CaaC", "r²SCAN+rVV10": -20.2, "LDA": -46.3, "HSE06-D3(BJ)": -13.6}, {"member": "4 layers, as AbbA BccB CaaC AbbA", "r²SCAN+rVV10": -30.8, "LDA": -69.4, "HSE06-D3(BJ)": -20.9}, {"member": "5 layers, as AbbA BccB CaaC AbbA BccB", "r²SCAN+rVV10": -41.3, "LDA": -91.3, "HSE06-D3(BJ)": -28.0}], "agreement": {"margin": 2.0, "all methods": {"on_each_member's_sign": {"disagree": 0}, "on_each_pair's_order": {"disagree": 0}}, "LDA against r²SCAN+rVV10": {"on_each_member's_sign": {"disagree": 0}, "on_each_pair's_order": {"disagree": 0}, "mean_difference": -38.2, "mean_absolute_difference_as_percent_of_the_mean_size": 124.3, "mean_absolute_difference_in_changes_between_members_as_percent_of_their_mean_size": 113.3}, "HSE06-D3(BJ) against r²SCAN+rVV10": {"on_each_member's_sign": {"disagree": 0}, "on_each_pair's_order": {"disagree": 0}, "mean_difference": 9.93, "mean_absolute_difference_as_percent_of_the_mean_size": 32.3, "mean_absolute_difference_in_changes_between_members_as_percent_of_their_mean_size": 31.8}}}, {"quantity": "the binding energy per interface, in meV/Å²"}, {"quantity": "the gap, in eV", "methods_and_checks": ["Plane-wave PAW DFT in VASP, for free-standing layers with static nuclei, each in its method's own structure. Any values in HSE06 or the RPA are instead single points on the r²SCAN+rVV10 structures. Each layer's type of structure is assumed, and it may never have been made in that form. A stacking's letters are its planes' sites from the bottom, with capitals for the anions and a space between layers. A step is the electrostatic potential in the vacuum above less that below. r²SCAN+rVV10's steps are 10% off measured ones in bilayers and 20% in thicker stacks, for BN and dichalcogenides. It puts MoS₂'s above those of WS₂, MoSe₂ and WSe₂, where the one study of all four puts it lowest. Binding energies and gaps weren't checked against measurements. "], "members": [{"member": "3 layers, as AbbA BccB CaaC", "r²SCAN+rVV10": 2.183, "LDA": 1.722, "HSE06": 2.66}, {"member": "4 layers, as AbbA BccB CaaC AbbA", "r²SCAN+rVV10": 2.074, "LDA": 1.595, "HSE06": 2.55}, {"member": "5 layers, as AbbA BccB CaaC AbbA BccB", "r²SCAN+rVV10": 2.014, "LDA": 1.523, "HSE06": 2.49}], "agreement": {"margin": 0.01, "all methods": {"on_each_member's_sign": {"disagree": 0}, "on_each_pair's_order": {"disagree": 0}}, "LDA against r²SCAN+rVV10": {"on_each_member's_sign": {"disagree": 0}, "on_each_pair's_order": {"disagree": 0}, "mean_difference": -0.477, "mean_absolute_difference_as_percent_of_the_mean_size": 22.8, "mean_absolute_difference_in_changes_between_members_as_percent_of_their_mean_size": 17.8}, "HSE06 against r²SCAN+rVV10": {"on_each_member's_sign": {"disagree": 0}, "on_each_pair's_order": {"disagree": 0}, "mean_difference": 0.476, "mean_absolute_difference_as_percent_of_the_mean_size": 22.8, "mean_absolute_difference_in_changes_between_members_as_percent_of_their_mean_size": 0.6}}}]}